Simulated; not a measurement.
{"formula": "La2Mg16Pd", "space_group": "R3m", "property": "electric field gradients and quadrupole couplings", "method": {"name": "r²SCAN", "program": "our DFT code", "known_error": "In our tests on 74 crystals, 83 quadrupole couplings of various elements lay typically 10% from the measured ones, and within 25% four times in five, though small ones can be far off."}, "notes": ["The gradients are for atoms at rest. Vzz is the tensor's principal value of largest size. A coupling is the size of eQVzz/h, for the isotope's tabulated quadrupole moment Q (Stone, IAEA, INDC(NDS)-0833, 2021). A site's number counts its element's sites in the structure's order.", "The gradient at Pd is what is left of large parts that cancel. In our repeats of gradients over 0.3 × 10²¹ V/m² that passed our other checks, our DFT code's and VASP's sizes differed by over a quarter at 3 of 36 sites of Pd and 12 of 55 of Pt."], "caution": "Some of these results are doubtful; see the notes after them.", "values": {"sites": {"La1": {"Vzz_1e21_V_per_m2": -2.99, "asymmetry": 0.0, "Vzz_axis": "along c (towards a neighbouring Pd)", "isotope": "139La", "quadrupole_coupling_size_MHz": 14.9, "highest_NQR_line_MHz": 3.19}, "La2": {"Vzz_1e21_V_per_m2": 0.66, "asymmetry": 0.0, "Vzz_axis": "along c (towards a neighbouring Mg)", "isotope": "139La", "quadrupole_coupling_size_MHz": 3.27, "highest_NQR_line_MHz": 0.701}, "Mg1": {"Vzz_1e21_V_per_m2": -0.45, "asymmetry": 0.0, "isotope": "25Mg", "quadrupole_coupling_size_MHz": 2.16, "highest_NQR_line_MHz": 0.647}, "Mg2": {"Vzz_1e21_V_per_m2": -0.66, "asymmetry": 0.94, "isotope": "25Mg", "quadrupole_coupling_size_MHz": 3.15, "highest_NQR_line_MHz": 0.841}, "Mg3": {"Vzz_1e21_V_per_m2": -0.36, "asymmetry": 0.95, "isotope": "25Mg", "quadrupole_coupling_size_MHz": 1.75, "highest_NQR_line_MHz": 0.467}, "Mg4": {"Vzz_1e21_V_per_m2": -0.35, "asymmetry": 0.51, "isotope": "25Mg", "quadrupole_coupling_size_MHz": 1.68, "highest_NQR_line_MHz": 0.483}, "Mg5": {"Vzz_1e21_V_per_m2": 0.61, "asymmetry": 0.88, "isotope": "25Mg", "quadrupole_coupling_size_MHz": 2.94, "highest_NQR_line_MHz": 0.792}, "Pd": {"Vzz_1e21_V_per_m2": 1.84, "asymmetry": 0.0, "isotope": "105Pd", "quadrupole_coupling_size_MHz": 29.4, "highest_NQR_line_MHz": 8.82}}}, "structure": {"cell": {"a": 10.224, "c": 15.051}, "sites": [["La", "3a", 0, 0, 0], ["La", "3a", 0, 0, 0.3393], ["Mg", "3a", 0, 0, 0.5909], ["Mg", "9b", 0.1663, 0.8337, 0.1579], ["Mg", "9b", 0.1677, 0.8323, 0.8517], ["Mg", "9b", 0.1762, 0.8238, 0.505], ["Mg", "18c", 0.0006, 0.2954, 0.6728], ["Pd", "3a", 0, 0, 0.7765]], "relaxed_in": "r²SCAN", "starting_structure": "a calculated one from the Alexandria database"}, "ground_state": {"method": "r²SCAN", "program": "our DFT code", "energy_above_hull_meV_per_atom": 48, "magnetic_order": "none"}, "notes_on_the_results": {"notes": ["At La2, a coarser mesh of k-points changes the gradient by 21%.", "At Mg1, Mg2, Mg3, Mg4, Mg5 and Pd, a coarser mesh of k-points may change the gradient by up to a quarter, or by 0.04 × 10²¹ V/m² where it is small.", "Where the asymmetry is near 1, Vzz's sign and axis say little."]}, "run_times": {"this_property": ["Our DFT code, r²SCAN single point with electric field gradients, 2 runs (19 atoms): 14 s (200 k-points) and 32 s (500 k-points) on 16 vCPUs (AMD EPYC)."]}}